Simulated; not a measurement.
{"formula": "V2GaSn2", "space_group": "Cmce", "property": "optical response and colour of a metal", "method": {"name": "r²SCAN", "program": "dft", "known_error": "In our tests on 21 metals, its reflectance near 633 nm missed the measured one by 4 percentage points in the median, but by 19 to 28 in copper, TiN and AuAl₂, and in an earlier test by 38 in VN."}, "notes": ["The spectrum is that of independent particles, without local fields or spin–orbit coupling. The free electrons' damping isn't calculated, but taken as 0.1 eV. The transitions between bands are smeared by 0.1 eV, and their lifetimes, which would smooth peaks and dips, are left out.", "A reflectance is a flat surface's at normal incidence, and the colour is that of its mirror reflection in daylight. They and ε are means over polarisations. The film is free-standing and has that mean ε, and the sunlight is AM1.5G. The sphere is far smaller than the wavelength, and a value for a range is a mean over photon energy.", "These are the figures of the magnetic order that is given, and can change much with that order. The plasma energy and colour can be far off if the moments are false.", "The lowest plasmon is taken as the first energy at which ε₁ rises through zero with an ε₂ under 2, or under 5 if that zero is sharp. The strongest peak of energy loss can lie far higher. Over 8 eV ε₁ often grazes zero, so the plasmon can be many eV wide, and another zero could have counted. Its energy hasn't been tested against measurement.", "The remaining notes are on the crystal's structure and ground state.", "r²SCAN puts grey tin, the reference for Sn, about 0.1 eV per atom too far below white tin, the metal (against the real difference in Mehl et al., arXiv:2010.07168). So a metal's formation energy can be about 0.1 eV too high for each Sn atom, as our fit to measured intermetallics also finds, with a wide scatter. That changes its energy above the hull only where elemental Sn is a competing phase."], "caution": "The crystal's structure or ground state is in some doubt; see the notes after the results.", "structure": {"cell": {"a": 5.613, "b": 18.791, "c": 6.761}, "sites": [["V", "8e", 0.25, 0.1586, 0.25], ["V", "8f", 0, 0.0747, 0.5249], ["Ga", "8e", 0.25, 0.0158, 0.25], ["Sn", "8f", 0, 0.1102, 0.9224], ["Sn", "8f", 0, 0.2221, 0.5746]], "relaxed_in": "r²SCAN", "starting_structure": "a measured one from the Crystallography Open Database"}, "values": {"unscreened_plasma_energy_of_free_electrons_eV": 1.22, "least_unscreened_plasma_energy_over_polarisations_eV": 0.79, "polarisation_of_plasmon_and_onset": "along c", "lowest_plasmon_eV": 16.2, "interband_onset_eV": null, "reflectance_percent": {"450 nm": 51, "550 nm": 54, "633 nm": 54, "650 nm": 54}, "permittivity_at_633_nm": {"ε1": 9.7, "ε2": 26}, "interband_ε2": {"0.5 eV": 51, "0.75 eV": 39, "1 eV": 34, "1.25 eV": 28, "1.5 eV": 27, "2 eV": 26, "3 eV": 19, "5 eV": 16}, "colour_CIELAB": {"L*": 78, "a*": 0, "b*": 3, "C*": 3}, "sunlight_absorbed_by_an_opaque_piece_percent": 46, "daylight_through_a_10_nm_film_percent": 18, "width_of_hyperbolic_range_eV": 0.0, "absorption_of_a_small_sphere_in_water_um2_per_um3": {"400 to 700 nm": 10, "700 to 1350 nm": 3.7}, "mean_interband_ε2_from_800_to_2500_nm": 34}, "ground_state": {"method": "r²SCAN", "program": "dft", "energy_above_hull_meV_per_atom": 31, "magnetic_order": "antiferromagnetic"}, "notes_on_the_results": {"notes": ["The free electrons' plasma energy is 1.22 eV (1.2 along a, 0.8 along b and 1.5 along c). The plasmon is given for light polarised along c, where the crystal conducts best. With the transitions between bands, the lowest plasmon lies at 16.20 eV, where that polarisation's ε₁ rises through zero and ε₂, with the free electrons' part, is 0.42.", "For light polarised along c, the ε₂ of the transitions between bands is already over 1 at 0.3 eV, the lowest energy that is looked at, so no onset is given. A clear window, in which it stays under 1 just above the plasmon, is looked for only where the plasmon lies under 5 eV.", "At 633 nm, depending on the polarisation, it reflects 53% along a, 56% along b and 53% along c, a contrast of 4 points by the unrounded values.", "The absorption of a small sphere of it in water has no strong, clear peak between 0.5 and 5 eV, but rises to 33 μm² per μm³ by 5 eV. The sphere's plasmon needs ε₁ near −3.5 and a small ε₂.", "From 4.11 eV to 4.37 eV, ε₁ is negative for one polarisation and positive for another. But to count as hyperbolic it has to be larger in size than ε₂ in both, and no such range is 0.05 eV wide. Within that stretch it comes nearest at 4.22 eV, where ε is −0.05 + 19i along a, 0.73 + 18i along b and −0.79 + 19i along c.", "The remaining notes are on the crystal's structure and ground state.", "Only some starts reach its moments, and DFT often gives such a metal moments that the real one lacks, so this one's may not be real."]}, "run_times": {"this_property": ["r²SCAN single point with independent-particle optics (20 atoms, 270 k-points, 145 empty bands, spin-polarised): 2.2 h on 16 vCPUs (AMD EPYC)."]}}